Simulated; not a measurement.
{"formula": "Cr3MoSe8", "space_group": "Pm", "property": "band gap", "method": {"name": "HSE06, without phonons or spin–orbit coupling", "program": "dft", "known_error": "In our tests HSE06 left no gap in two magnets that are measured to have one of about 1 eV or more."}, "notes": ["The calculation keeps the crystal's symmetry, so it could miss a gap that needs orbitals or charges to order, or atoms to pair.", "The remaining notes are on the crystal's structure and ground state.", "r²SCAN+rVV10 can give a metal moments that are too large, or that the real one lacks, and can choose the wrong order."], "caution": "The crystal's structure or ground state is in some doubt; see the notes after the results.", "structure": {"cell": {"a": 5.705, "b": 3.318, "c": 12.985, "beta": 98.38}, "sites": [["Cr", "1a", 0, 0, 0], ["Cr", "1a", 0.5044, 0, 0.5003], ["Cr", "1b", 0.5001, 0.5, 0.0004], ["Mo", "1b", 0.9982, 0.5, 0.5002], ["Se", "1a", 0.1307, 0, 0.3745], ["Se", "1a", 0.2142, 0, 0.6262], ["Se", "1a", 0.6256, 0, 0.8785], ["Se", "1a", 0.7067, 0, 0.1226], ["Se", "1b", 0.1255, 0.5, 0.878], ["Se", "1b", 0.2059, 0.5, 0.122], ["Se", "1b", 0.6175, 0.5, 0.3761], ["Se", "1b", 0.7, 0.5, 0.6246]], "relaxed_in": "r²SCAN+rVV10", "starting_structure": "a guess, made by putting other elements into another crystal's structure, and relaxing or resizing it with learned potentials"}, "values": {"band_gap_eV": 0.0}, "ground_state": {"method": "r²SCAN+rVV10", "program": "dft", "energy_above_hull_meV_per_atom": 129, "band_gap_eV": 0.0, "magnetic_order": "antiferromagnetic"}, "notes_on_the_results": {"notes": ["The bands touch, cross or nearly do, so any gap is under 0.05 eV.", "The band edges aren't followed once the gap has closed, so how far the bands overlap or have crossed is unknown.", "The remaining notes are on the crystal's structure and ground state.", "The crystal's relaxation moved far from the starting structure.", "Another structure of this formula, one built by analogy in space group P-6m2, lies 5 meV per atom below the crystal.", "The ground state's bands, in r²SCAN+rVV10, touch or overlap only slightly, and that functional can close a real gap."]}, "run_times": {"this_property": ["HSE06 single point with band energies (24 atoms, 32 k-points, bands at 7 k-points, spin-polarised): 38 min on 32 vCPUs (AMD EPYC).", "PBEsol+U single point, 6 runs (24 atoms, 9 k-points, spin-polarised): 25 s to 2.2 min each on 4 vCPUs (AMD EPYC), summing to 4.7 min.", "PBEsol+U search for the lowest filling of the orbitals (24 atoms, 9 k-points, spin-polarised, light settings): 2.1 min on 4 vCPUs (AMD EPYC).", "HSE06 single point (24 atoms, 32 k-points, spin-polarised): 37 min on 32 vCPUs (AMD EPYC).", "Together these used 41 vCPU-hours."]}}